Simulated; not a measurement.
{"formula": "Ba3SrIr2O9", "space_group": "C2/c", "property": "band gap and magnetic moments under pressure", "method": {"name": "r²SCAN, from cells of slightly less and more volume with the shape and atoms relaxed, at 0 K", "program": "The DFT code (and the DFT code for the ground state's spin–orbit coupling)", "known_error": "In our tests of r²SCAN on nine mostly stiff crystals without moments, the gap's dE/d ln V was on average 1.0 eV from the measured one and its dE/dP 7 meV per GPa, though a soft crystal's error per GPa can be many times that, and those tests say nothing of a magnet's slopes."}, "notes": ["The remaining notes are on the crystal's structure and ground state.", "The ground state's two gaps alone don't show whether spin–orbit coupling has inverted the bands.", "The magnetic orders were compared without spin–orbit coupling, which is strong on Ir, and can change which is lowest.", "r²SCAN can choose the wrong magnetic order, or give one to a crystal that really has none."], "caution": "Some of these results are doubtful; see the notes after them.", "values": {"gap_slope_with_pressure_meV_per_GPa": null, "gap_slope_with_log_volume_eV": null, "least_direct_gap_slope_with_log_volume_eV": null, "log_moment_slope_with_log_volume": 0.46, "hydrostatic_bulk_modulus_GPa": 103}, "structure": {"cell": {"a": 6.029, "b": 10.322, "c": 14.891, "beta": 92.95}, "sites": [["Ba", "4e", 0, 0.0098, 0.25], ["Ba", "8f", 0.0076, 0.3331, 0.5899], ["Sr", "4a", 0, 0, 0], ["Ir", "8f", 0.0229, 0.336, 0.1663], ["O", "4e", 0, 0.4912, 0.25], ["O", "8f", 0.0444, 0.1817, 0.095], ["O", "8f", 0.1784, 0.4083, 0.4239], ["O", "8f", 0.2311, 0.0904, 0.8933], ["O", "8f", 0.2287, 0.2613, 0.2649]], "relaxed_in": "r²SCAN", "starting_structure": "a calculated one from the Materials Project"}, "ground_state": {"method": "r²SCAN", "program": "The DFT code, and the DFT code for spin–orbit coupling, in r²SCAN's locally collinear form", "energy_above_hull_meV_per_atom": 13, "band_gap_eV": 0.05, "band_gap_with_spin_orbit_eV": 0.2, "magnetic_order": "antiferromagnetic"}, "notes_on_the_results": {"notes": ["With 1% less and more volume (steps of 0.01 in ln V), and the shape and atoms relaxed, in the same magnetic order, the pressure changes by +1.05 and −1.00 GPa, which is a bulk modulus of 103 GPa. Each 1% of volume changes a by 0.44%, b by 0.38% and c by 0.19%, and the angles too.", "The r²SCAN gap falls under 0.05 eV, which counts as none, when squeezed, so no slope is given. From the squeezed cell to the stretched one, the conduction bands begin 0.037, 0.051 and 0.066 eV above the top of the valence bands.", "The integral of the spin density's size, which is 0.13 μB per atom, changes by −0.47% when squeezed and by +0.46% when stretched, so d ln m/d ln V is 0.46.", "Its elastic constants didn't settle whether the structure is mechanically stable, and these results are for it with its symmetry kept.", "Spin–orbit coupling may invert the bands, and these values, which leave it out, could then be far off.", "The remaining notes are on the crystal's structure and ground state.", "Without a U, the gap in r²SCAN of a compound with moments on an open d shell can be several times too narrow.", "By the formula's charges, its Ir has four 5d electrons, and in an octahedron spin–orbit coupling usually leaves such an ion with no moment (J = 0). So the real crystal may well have no moments on Ir, and no order of them. In our tests K₂OsBr₆ and Ba₂YIrO₆ kept their moments even with the coupling, though both are really non-magnetic (Warzanowski et al., doi:10.1103/PhysRevB.108.125120, 2023; and Hammerath et al., arXiv:1707.06027, 2017).", "Spin–orbit coupling takes the ground state's largest spin moment from 0.35 to 0.20 μB.", "The two runs' gaps are 0.20 eV with the coupling and 0.05 eV without it. With the coupling, single spins ended up to 86° from their starting order and axis, so its changes include that.", "With spin–orbit coupling, Ir's spin density can point many ways within each atom, and r²SCAN has no unique form for that. The run with it takes the locally collinear form, which follows the spin's direction at each point. The gap and Ir's spin can depend strongly on that choice, and on the code. The projected form, which is the DFT code's default and takes only the spin along one axis, tends to give narrower gaps, and the multicollinear form wider ones. None is known to be the most accurate."]}, "run_times": {"this_property": ["r²SCAN relaxation in a fixed cell, 7 runs (60 atoms, 96 k-points, spin-polarised): from 3.1 min (3 steps) to 6.2 min (6 steps) on 16 vCPUs (AMD EPYC), summing to 33 min.", "r²SCAN single point with band energies, 3 runs (60 atoms, 96 k-points, spin-polarised): from 4.0 min to 4.7 min (both of those: bands at 113 k-points) on 16 vCPUs (AMD EPYC), summing to 13 min.", "Together these used 12 vCPU-hours."]}}